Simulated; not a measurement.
{"subject": "2H-MoS₂ with Tc on 4.17% of the Mo sites (7.7×10²⁰ cm⁻³)", "series": ["Dopants on 4.17% of the Mo sites of 2H-MoS₂ (7.7×10²⁰ cm⁻³)", "Tc on Mo in 2H-MoS₂"], "host": {"name": "2H-MoS₂", "space_group": "P6_3/mmc", "conventional_vectors_ang": {"a": [3.173, 0.0, 0.0], "b": [-1.587, 2.748, 0.0], "c": [0.0, 0.0, 12.436]}, "about": "Its lattice was relaxed beforehand in our DFT code, with r²SCAN+rVV10. It's the bulk layered crystal, and not a monolayer. Where the cell has several layers, only one holds a dopant.", "conduction_edge_at": "0.53 of the way from Γ to K", "valence_edge_at": "Γ"}, "cell": {"about": "One neutral dopant in a periodic cell with the undoped lattice, so the dopants form an ordered array, all of them substitutional, with no pairs, clusters or compensating defects. It doesn't show whether so much can be dissolved, or how much of it would be active in a real sample. In particular, one neutral dopant can't form a negative DX centre by taking another's electron.", "formula": "Mo23S48Tc", "nearest_dopants_apart_ang": 11.0, "vectors_ang": [[0.0, 10.992, 0.0], [-9.52, 5.496, 0.0], [0.0, 0.0, 12.436]]}, "structure": {"method": "r²SCAN+rVV10 in VASP 6.6.1 (our patched build), on a k-mesh of 3×3×3, through Γ, with our own optimiser. PBEsol first relaxed 6 starts with no symmetry in a cell of 72 atoms: the dopant on its site, with its neighbours moved out or in, with a bond broken in either of two ways, and shaken. r²SCAN+rVV10 then relaxed the lowest few there, each with the symmetry that it nearly had, and the best once more with no symmetry and a bond stretched. A form with less symmetry is taken only if it's lower by about 0.03 eV. In r²SCAN+rVV10, a dopant whose valence differs from the replaced atom's began with a moment, and unless one is given lost it, or was lower without it. A hybrid's own relaxation, which wasn't run, might trap a carrier that this leaves free.", "site": "Mo site, beside 6 S", "point_group": "mm2", "keeps_the_site's_symmetry": false, "dopant's_move_ang": 0.12, "bonds_ang": ["S 2.356", "S 2.356", "S 2.401", "S 2.401", "S 2.401", "S 2.401"], "moment_bohr_magnetons": 0.99, "the_replaced_atom's_bonds_ang": ["S 2.405", "S 2.405", "S 2.405", "S 2.405", "S 2.405", "S 2.405"], "atoms_near_the_dopant_ang": ["Tc 0.000 0.000 0.000", "S -1.519 -0.877 1.572", "S -1.519 -0.877 -1.572", "S 0.125 1.848 1.528", "S 0.125 1.848 -1.528", "S 1.663 -0.816 1.528", "S 1.663 -0.816 -1.528", "Mo -3.077 0.048 0.000", "Mo -1.497 -2.689 0.000", "Mo -1.470 2.794 0.000", "Mo 1.685 -2.670 0.000", "Mo 3.319 0.087 0.000", "Mo 1.735 2.831 0.000", "S 0.104 -3.598 1.556", "S 0.104 -3.598 -1.556", "S -3.064 1.889 1.556", "S -3.064 1.889 -1.556", "S 3.294 1.902 1.563", "S 3.294 1.902 -1.563"], "other_forms": [{"energy_over_it_eV": 0.06, "site": "Mo site, beside 6 S", "point_group": "-6m2", "keeps_the_site's_symmetry": true, "dopant's_move_ang": 0.0, "bonds_ang": ["S 2.383", "S 2.383", "S 2.383", "S 2.383", "S 2.383", "S 2.383"], "moment_bohr_magnetons": 0.67}], "notes": ["Another site or form lies close, and the other methods might prefer it."]}, "lattice_strain": {"method": "r²SCAN+rVV10 in VASP 6.6.1 (our patched build): the doped cell's stress, less the undoped cell's and corrected for the plane waves' cutoff and the forces left on its atoms, over the host's stiffness. This is the strain that would free the cell, to first order, averaged over the dopant's orientations. It includes the free carriers' own effect. The bands below are at the undoped lattice, and the gap's further change is the undoped host's under this strain, in r²SCAN+rVV10.", "known_error": "Against measured lattices, for 17 dopants in Si, Ge, diamond, GaAs, GaSb and two oxides, the median error in the strain over the dopants' density was 0.25 Å³, or 9%, with every sign right, which passed our check. In those oxides, Nb's in SrTiO₃ was 1% too large, and Sn's in In₂O₃ 37% too small. It has no layered host.", "mean_linear_strain_percent": -0.007, "by_axis_percent": {"across c": 0.028, "along c": -0.077}, "linear_strain_over_the_dopants'_density_ang3": -0.09, "gap's_further_change_eV": -0.005}, "bands": {"method": "Each method is a self-consistent run in VASP 6.6.1 (our patched build) on the structure above, with a Gaussian smearing of 0.08 eV and no spin–orbit coupling. Our own script unfolds its orbitals by projecting them on the host's Bloch states. A doped cell's band edge is where most of the weight of the host's edge state has gone, so the dopant's own states may lie in the gap beyond it. Where the dopant splits degenerate states, an edge or valley is the mean of those that fold onto one k-point of the cell. Changes are from the same cell with no dopant, and an edge's own shift is against the mean potential at the cores of the host's atoms beyond the dopant's neighbours. A share on an atom is that of the weight within all the atoms' spheres. Carriers count as free where over half of their orbital (or 35%, if that gives a whole number of them) lies on the host's few states nearest the edge, or nearly all on its nearest dozen, and the edge itself holds some. Two filled orbitals that share one such state evenly count as one. The plane waves reach 430 eV, with the PAW files Mo_sv, S_GW and Tc_sv. Levels are from the doped cell's valence edge, and their ranges are over the k-points that were run. The dopant's own are the states with over a quarter of their weight on it, within the energies that were looked at. For these levels, an edge that isn't well defined is taken as the undoped cell's, aligned by the potential at the cores, or, in a cell with no free carriers or partly filled band, as its lowest empty level, if that is higher.", "known_error": "Which of a dopant's carriers are bound, and its own levels, weren't checked against measurements, and one dopant in a cell can't be a mixture of charge states. Mo on 6.25% of In₂O₃'s In sites has no free electrons here in HSE06, though measured Mo-doped films have 2 to 5×10²⁰ cm⁻³. In our tests on F in ZnO and Al in Si, a cutoff of 620 eV with finer grids moved the meta-GGAs' change of gap, Fermi level and mass by at most 1%. For Al in 54 atoms of Si, a finer k-mesh moved HSE06's by 3%, 1% and under 1%. The array's shape matters. For 147 dopants in two shapes of cell, scaled to one concentration, r²SCAN's change of gap differed by a median of 0.012 eV (28% of it), and for one in ten by over 0.04 eV, or more than its own size. ", "r²SCAN, a meta-GGA": {"k_mesh": "3×3×3, through Γ", "spin": "It was started with a moment, and the array's moments are all parallel. An edge's level is the two spins' mean.", "outcome": "It gives no free carriers.", "moment_bohr_magnetons": {"cell": 0.99, "in_the_dopant's_sphere": 0.46, "in_its_neighbours'": 0.09}, "undoped_gap_eV": 1.03, "conduction_edge": {"note": "It isn't well defined, since the dopant spreads its weight over levels that lie well apart.", "split_in_the_minority_spin_between": [{"shift_eV": -0.13, "weight_percent": 24}, {"shift_eV": -0.049, "weight_percent": 20}, {"shift_eV": 0.035, "weight_percent": 46}]}, "valence_edge": {"shift_eV": -0.03, "weight_kept_percent": 96, "on_the_dopant_percent": 3.9, "minority_spin_over_majority_eV": 0.046}, "gap_between_the_cell's_filled_and_empty_bands_at_the_k_points_run_eV": 0.18, "next_valleys": [{"band": "conduction", "at": "K", "from_the_edge_when_undoped_eV": 0.065, "change_eV": null}], "impurity_bands_in_the_gap": [{"spin": "majority", "mean_eV": 0.65, "range_eV": [0.48, 0.73], "filled_percent": 99, "on_the_dopant_percent": 30, "on_its_neighbours_percent": 15, "can_hold_electrons": 1}], "dopant's_own_levels": [{"shell": "d", "lies": "in the gap", "spin": "majority", "mean_eV": 0.66, "range_eV": [0.48, 0.73], "filled_percent": 99, "on_the_dopant_percent": 30}], "energies_looked_at_eV": [-1.1, 2.0]}, "TASK, a meta-GGA made for band gaps": {"k_mesh": "3×3×3, through Γ", "spin": "It was started with a moment, and the array's moments are all parallel. An edge's level is the two spins' mean.", "outcome": "It gives no free carriers.", "moment_bohr_magnetons": {"cell": 0.99, "in_the_dopant's_sphere": 0.52, "in_its_neighbours'": 0.06}, "undoped_gap_eV": 1.226, "gap_change_eV": 0.037, "conduction_edge": {"shift_eV": 0.008, "weight_kept_percent": 74, "on_the_dopant_percent": 2.5, "split_in_the_majority_spin_between": [{"shift_eV": -0.167, "weight_percent": 10}, {"shift_eV": 0.007, "weight_percent": 73}], "minority_spin_over_majority_eV": 0.003}, "valence_edge": {"shift_eV": -0.029, "weight_kept_percent": 97, "on_the_dopant_percent": 3.8, "minority_spin_over_majority_eV": 0.043}, "gap_between_the_cell's_filled_and_empty_bands_at_the_k_points_run_eV": 0.176, "next_valleys": [{"band": "conduction", "at": "K", "from_the_edge_when_undoped_eV": -0.071, "change_eV": -0.082}], "impurity_bands_in_the_gap": [{"spin": "majority", "mean_eV": 0.74, "range_eV": [0.57, 0.82], "filled_percent": 99, "on_the_dopant_percent": 31, "on_its_neighbours_percent": 15, "can_hold_electrons": 1}], "dopant's_own_levels": [{"shell": "d", "lies": "in the gap", "spin": "majority", "mean_eV": 0.75, "range_eV": [0.57, 0.82], "filled_percent": 99, "on_the_dopant_percent": 31}, {"shell": "d", "lies": "in the conduction band", "spin": "majority", "mean_eV": 1.29, "range_eV": [1.2, 1.39], "filled_percent": 0, "on_the_dopant_percent": 27}, {"shell": "d", "lies": "in the conduction band", "spin": "minority", "mean_eV": 1.37, "range_eV": [1.24, 1.5], "filled_percent": 0, "on_the_dopant_percent": 28}], "energies_looked_at_eV": [-1.1, 2.2], "notes": ["The cell's own gap is narrower than that between these edges, since other states lie between them.", "In this method the undoped conduction band has another state 0.07 eV further into the gap than the edge that is followed, and so a narrower gap than is given."]}, "LAK, a meta-GGA made for gaps and bonding": {"k_mesh": "3×3×3, through Γ", "spin": "It was started with a moment, and the array's moments are all parallel. An edge's level is the two spins' mean.", "outcome": "It gives no free carriers.", "moment_bohr_magnetons": {"cell": 1.0, "in_the_dopant's_sphere": 0.51, "in_its_neighbours'": 0.1}, "undoped_gap_eV": 1.08, "conduction_edge": {"note": "It isn't well defined, since the dopant spreads its weight over levels that lie well apart.", "split_in_the_minority_spin_between": [{"shift_eV": -0.131, "weight_percent": 20}, {"shift_eV": -0.054, "weight_percent": 24}, {"shift_eV": 0.036, "weight_percent": 44}, {"shift_eV": 0.127, "weight_percent": 8}]}, "valence_edge": {"shift_eV": -0.032, "weight_kept_percent": 95, "on_the_dopant_percent": 4.1, "minority_spin_over_majority_eV": 0.055}, "gap_between_the_cell's_filled_and_empty_bands_at_the_k_points_run_eV": 0.292, "next_valleys": [{"band": "conduction", "at": "K", "from_the_edge_when_undoped_eV": 0.04, "change_eV": null}], "impurity_bands_in_the_gap": [{"spin": "majority", "mean_eV": 0.58, "range_eV": [0.42, 0.65], "filled_percent": 100, "on_the_dopant_percent": 30, "on_its_neighbours_percent": 15, "can_hold_electrons": 1}], "dopant's_own_levels": [{"shell": "d", "lies": "in the gap", "spin": "majority", "mean_eV": 0.58, "range_eV": [0.42, 0.65], "filled_percent": 100, "on_the_dopant_percent": 30}], "energies_looked_at_eV": [-1.2, 2.1]}, "no_result": {"HSE06": "It wasn't run in this cell."}, "agreement": "The methods agree on the number of free carriers."}, "run_times": ["PBEsol relaxation of a doped cell in VASP, 6 runs (72 atoms): 415 to 1,778 s each on 16 vCPUs (AMD EPYC, Intel Xeon).", "r²SCAN+rVV10 relaxation of a doped cell in VASP, 6 runs (72 atoms): 1,358 to 9,486 s each on 32 vCPUs (AMD EPYC, Intel Xeon).", "r²SCAN bands of the doped cell in VASP (72 atoms): 2,337 s on 32 vCPUs (Intel Xeon).", "r²SCAN bands of the undoped cell in VASP (72 atoms): 801 s on 32 vCPUs (AMD EPYC).", "TASK bands of the doped cell in VASP (72 atoms): 1,884 s on 32 vCPUs (Intel Xeon).", "TASK bands of the undoped cell in VASP (72 atoms): 933 s on 32 vCPUs (AMD EPYC).", "LAK bands of the doped cell in VASP (72 atoms): 1,783 s on 32 vCPUs (AMD EPYC).", "LAK bands of the undoped cell in VASP (72 atoms): 664 s on 32 vCPUs (AMD EPYC).", "r²SCAN+rVV10 stress of the doped cell in VASP (72 atoms): 4,462 s on 32 vCPUs (Intel Xeon).", "r²SCAN+rVV10 stress of the undoped cell in VASP (72 atoms): 1,095 s on 32 vCPUs (AMD EPYC)."]}